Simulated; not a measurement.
{"formula": "Sr3Fe2O5", "space_group": "Immm", "property": "altermagnetism and spin splitting", "method": {"name": "r²SCAN+U (U = 2.5 eV on Fe)", "program": "dft", "known_error": "Its classing of a given order agreed with a second analysis for all 137 antiferromagnets in our tests, so it is as sure as the calculated order and structure."}, "notes": ["The remaining notes are on the crystal's structure and ground state.", "In our tests on oxides, the gap in r²SCAN with a U missed measured ones by 0.5 eV on average, and was about as often too wide as too narrow.", "r²SCAN+U can choose the wrong magnetic order, or give one to a crystal that really has none."], "caution": "The crystal's structure or ground state is in some doubt; see the notes after the results.", "values": {"is_altermagnet": false, "largest_spin_moment_within_a_sphere_μB": 3.37}, "measured": ["Measured: ordered moment 2.76 μB (for Fe, 1.4 K, neutron powder diffraction)."], "structure": {"cell": {"a": 3.501, "b": 3.971, "c": 20.941}, "sites": [["Sr", "2a", 0, 0, 0], ["Sr", "4i", 0, 0, 0.1878], ["Fe", "4i", 0, 0, 0.4036], ["O", "2c", 0.5, 0.5, 0], ["O", "4i", 0, 0, 0.3073], ["O", "4j", 0.5, 0, 0.0956]], "relaxed_in": "r²SCAN+U (U = 2.5 eV on Fe)", "starting_structure": "a calculated one from the Materials Project"}, "ground_state": {"method": "r²SCAN+U", "program": "dft", "energy_above_hull_meV_per_atom": 15, "magnetic_order": "antiferromagnetic"}, "notes_on_the_results": {"notes": ["In the calculated order, spins are opposed in all of the Fe–Fe pairs at 3.50 Å and in all at 3.97 Å. The real crystal's pattern can be another.", "It isn't an altermagnet, since a translation takes one spin's atoms to the other's, which makes the two spins' bands the same at every k-point. None of the orders that were searched is one.", "The remaining notes are on the crystal's structure and ground state.", "The lowest calculated mixture of competing phases rests on the fitted energy of Fe, with which that metal's compounds are usually off by 0.1 eV for each of its atoms, and seldom by over 0.3. Alloys and other metal-rich compounds of Fe are left out in r²SCAN+U, and one of them might lower the mixture."]}}